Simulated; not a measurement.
{"formula": "BaAgInSn2", "space_group": "I4mm", "property": "plasma frequency and Fermi velocity", "method": {"name": "r²SCAN", "program": "The DFT code and BoltzTraP2 26.3.1", "known_error": "In our tests on 28 metals, its plasma frequencies missed the measured ones by 13% in the median and were mostly too high, most of all in the magnets Fe and FeSn, at 1.7 and 2.6 times the measured."}, "notes": ["BoltzTraP2 interpolated the bands from 2326 irreducible k-points. The sums over the Fermi surface are at 300 K, without spin–orbit coupling. The plasma frequency is Drude's, unscreened. All electrons are taken to have one mean free path λ, which isn't calculated. Correlations that make electrons heavier are left out."], "values": {"plasma_frequency_eV": 5.37, "rms_fermi_velocity_1e5_m_per_s": 9.47, "resistivity_times_mean_free_path_1e-16_ohm_m2": 17.2, "lowest_plasma_frequency_eV": 3.59, "highest_plasma_frequency_eV": 6.06, "resistivity_times_mean_free_path_along_best_axis_1e-16_ohm_m2": 14.0, "resistivity_times_mean_free_path_along_worst_axis_1e-16_ohm_m2": 31.2}, "structure": {"cell": {"a": 4.949, "c": 11.728}, "sites": [["Ba", "2a", 0, 0, 0], ["Ag", "2a", 0, 0, 0.3735], ["In", "2a", 0, 0, 0.6064], ["Sn", "4b", 0, 0.5, 0.2547]], "relaxed_in": "r²SCAN", "starting_structure": "a calculated one from the Open Quantum Materials Database"}, "ground_state": {"method": "r²SCAN", "program": "dft", "energy_above_hull_meV_per_atom": 6, "magnetic_order": "none"}, "notes_on_the_results": {"notes": ["The plasma frequency is 6.06 eV in the ab plane and 3.59 along c, with a root mean square of 5.37. On their own k-mesh, these sums have 0.35 states per eV and atom at the Fermi level.", "The resistivity times λ is 14.0 × 10⁻¹⁶ Ω m² in the ab plane and 31.2 along c, with a harmonic mean of 17.2."]}, "run_times": {"this_property": ["r²SCAN single point with band energies, 2 runs (5 atoms, 400 k-points): 22 s (bands at 60 k-points) and 33 s (bands at 153 k-points) on 4 vCPUs (AMD EPYC).", "r²SCAN single point with band energies, 7 runs (5 atoms, 400 k-points): from 15 s (bands at 320 k-points) to 50 s (bands at 2,326 k-points) on 16 vCPUs (AMD EPYC), summing to 2.8 min.", "BoltzTraP2, band interpolation and Boltzmann transport, 5 runs (5 atoms, 4 bands): from 8 s (60 irreducible k-points) to 38 s (2,326 irreducible k-points) on 4 vCPUs (Intel Xeon), summing to 82 s.", "Together these used 54 vCPU-minutes."]}}